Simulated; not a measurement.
{"formula": "Rb2NiO2", "space_group": "I4/mmm", "property": "magnetic ground state among collinear orders", "method": {"name": "r²SCAN+U (U = 2.4 eV on Ni)", "program": "dft", "known_error": "On oxides and halides with a U in our tests, it told rightly whether a magnet has a net moment or is an antiferromagnet in 158 of 184, missed measured ordered moments by 0.3 μB on average, and gave an order to 10 of 11 that really have none. Its competing phases and elements may have used one too. Put on one zero, their energies agreed within 0.13 meV per atom in nine of ten, but about one magnetic run in fifty ended in another state."}, "notes": ["The moments are spins alone, and a site's is that within a sphere whose radius is about 0.4 of its atom's shortest bond.", "In our tests on oxides, the gap in r²SCAN with a U missed measured ones by 0.5 eV on average, and was about as often too wide as too narrow."], "caution": "Some of these results are doubtful; see the notes after them.", "structure": {"cell": {"a": 4.142, "c": 13.169}, "sites": [["Rb", "4e", 0, 0, 0.3458], ["Ni", "2a", 0, 0, 0], ["O", "4e", 0, 0, 0.1287]], "relaxed_in": "r²SCAN+U (U = 2.4 eV on Ni)", "starting_structure": "a measured one from the Crystallography Open Database"}, "values": {"magnetic_order": "antiferromagnetic", "kind_of_order_is_decided_in_this_method": true, "net_moment_μB_per_formula_unit": 0.0, "site_moments_μB": {"Ni": [1.35, -1.35], "O": [0.27, -0.27]}, "list_of_orders": [{"order": "the ground state's order (spins opposed in all of the Ni–Ni pairs at 4.14 Å and half at 7.21 Å)", "energy_meV_per_magnetic_atom": -3.9}, {"order": "spins opposed in half of the Ni–Ni pairs at 4.14 Å and half at 7.21 Å", "energy_meV_per_magnetic_atom": -3.6}, {"order": "parallel spins", "energy_meV_per_magnetic_atom": 0}, {"order": "spins opposed in none of the Ni–Ni pairs at 4.14 Å and all at 7.21 Å", "energy_meV_per_magnetic_atom": 0.0}]}, "ground_state": {"method": "r²SCAN+U", "program": "dft", "energy_above_hull_meV_per_atom": 0}, "notes_on_the_results": {"notes": ["By their coarse meshes of k-points, the list's energies can be several meV off.", "Learned potentials relaxed some other structures of this formula and put them higher, and DFT didn't calculate them, so one may still be lower.", "The lowest calculated mixture of competing phases rests on the fitted energy of Ni, with which that metal's compounds are usually off by 0.1 eV for each of its atoms, and seldom by over 0.3. Alloys and other metal-rich compounds of Ni are left out in r²SCAN+U, and one of them might lower the mixture.", "Spins are opposed in all of the Ni–Ni pairs at 4.14 Å and in none at 5.86 Å. The spins form alternating (110) layers, 2.9 Å apart.", "This is the lowest state found from five collinear starts. The list's distances and energies, per Ni, are from rougher runs with fewer k-points, on the structure relaxed from parallel spins. With the full k-points, and relaxed only where that promised a gain, this state lies 3.8 meV per Ni below parallel spins. Relaxing this order promised next to no gain, so its structure is the one to which the parallel start relaxed. The list leaves out the state without moments, which lies at +1616."]}}